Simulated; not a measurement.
{"formula": "Na3NiGa2O6", "space_group": "C2/m", "property": "refractive index and optical absorption", "method": {"name": "r²SCAN+U by independent particles, moved to HSE06's gap, without excitons, local fields, phonons or spin–orbit coupling", "program": "dft", "known_error": "We have no test on magnets, and in our tests on 54 other crystals with direct gaps over 1.2 eV, it missed the refractive index measured below the gap by 3% on average."}, "notes": ["The onsets share the error of HSE06's gap. In our tests on 44 magnetic insulators of 3d metals, HSE06 missed the measured gap, mostly an edge of absorption, by 0.7 eV on average, and was usually too wide.", "The remaining notes are on the crystal's structure and ground state.", "In our tests on oxides, the gap in r²SCAN with a U missed measured ones by 0.5 eV on average, and was about as often too wide as too narrow.", "r²SCAN+U can choose the wrong magnetic order, or give one to a crystal that really has none."], "caution": "Some of these results are doubtful; see the notes after them.", "values": {"refractive_index_at_long_wavelengths": 1.97, "electronic_permittivity": 3.86, "refractive_index_at_589_nm": 2.08, "refractive_index_at_589_nm_by_polarisation": {"at 27° from c": 1.88, "at 5° from b": 2.03, "at 11° from a": 2.29}, "birefringence_at_long_wavelengths": 0.288, "birefringence_at_589_nm": 0.406, "abbe_number": null, "onset_of_direct_absorption_at_1_per_μm_eV": 2.39, "onset_above_band_gap_eV": 0.06, "onset_of_direct_absorption_at_10_per_μm_eV": 3.32, "direct_absorption_at_589_nm_per_μm": 0, "efficiency_of_an_ideal_solar_cell_0.5_μm_thick_by_direct_absorption_percent": 5.3}, "structure": {"cell": {"a": 5.071, "b": 9.015, "c": 5.528, "beta": 107}, "sites": [["Na", "2a", 0, 0, 0], ["Na", "4g", 0, 0.3353, 0], ["Ni", "2d", 0, 0.5, 0.5], ["Ga", "4h", 0, 0.1699, 0.5], ["O", "4i", 0.2427, 0, 0.6899], ["O", "8j", 0.238, 0.3321, 0.7017]], "relaxed_in": "r²SCAN+U (U = 2.4 eV on Ni)", "starting_structure": "a calculated one from the Alexandria database"}, "ground_state": {"method": "r²SCAN+U", "program": "dft", "energy_above_hull_meV_per_atom": 18, "magnetic_order": "antiferromagnetic"}, "notes_on_the_results": {"notes": ["Every transition is moved up by 1.46 eV, which makes the least direct gap 2.39 eV, as in HSE06. The band gap in HSE06 is 2.33 eV, and without phonons nothing is absorbed between the two.", "The transition across r²SCAN+U's least direct gap is forbidden or nearly so: its Kane energy 2|p|²/m is under 0.01 eV. No transition at that point up to 3.0 eV higher has a mean Kane energy of 1 eV.", "Some polarisation reaches 1 per μm at 2.39 eV, but from 2.56 to 3.22 eV none does, and only at 3.28 eV do they all. The first polarisation lies at 30° from a and the last nearly perpendicular to the ab plane, 86° apart. In between, the strongest absorption falls back to 0.00 per μm, at 2.70 eV.", "Up to 9 eV, the mean ε₂, smoothed by 0.1 eV, has peaks of 3.6 at 3.6 eV, 2.9 at 5.2 eV, 2.3 at 5.8 eV and 2.0 at 7.3 eV.", "The mean index doesn't rise from 656 nm to 486, where it is 2.04 and 2.00, so it has no Abbe number.", "Sunlight (AM1.5G) offers 8.5 mA/cm² above the band gap of 2.33 eV, of which a film 500 nm thick on a mirror, with no reflection at its front, absorbs 2.9 by direct transitions. With only the radiative loss of a perfect absorber with that gap, a film's efficiency would be 5.3%. That is as uncertain as the absorption near the edge.", "The shift exceeds the gap that it corrects, so the strength of the absorption near the edge is uncertain. Where that absorption is strong, the index is uncertain too, even at long wavelengths. In a magnet one shift for all transitions is crude, and those within an ion's own shell, which colour many such crystals, are missing.", "A weaker band lies below the main absorption, and the onset at 1 per μm may be either's."]}, "run_times": {"this_property": ["HSE06 single point with band energies (24 atoms, 32 k-points, bands at 7 k-points, spin-polarised): 63 s on 16 vCPUs (Intel Xeon).", "r²SCAN+U single point with independent-particle optics (24 atoms, 160 k-points, 176 bands, k·p interpolation between the k-points, spin-polarised): 2.3 min on 16 vCPUs (Intel Xeon).", "r²SCAN+U single point with independent-particle optics (24 atoms, 160 k-points, 1 k-point for the optics, 40 empty bands, spin-polarised): 29 s on 16 vCPUs (AMD EPYC).", "Together these used 62 vCPU-minutes."]}}